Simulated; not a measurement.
{"formula": "Cs2NaCuCl6", "space_group": "Fm-3m", "property": "band gap", "method": {"name": "HSE06, without phonons or spin–orbit coupling", "program": "dft", "known_error": "In our tests on 44 magnetic insulators of 3d metals, HSE06 missed the measured gap, mostly an edge of absorption, by 0.7 eV on average, and was usually too wide."}, "notes": ["Whether the gap is direct is judged in the zone of the magnetic cell, which is twice as large as the crystal's primitive cell and folds its bands.", "HSE06 can hold up moments and open a false gap in a compound of more than divalent copper that is really a metal.", "The remaining notes are on the crystal's structure and ground state.", "r²SCAN+rVV10 can choose the wrong magnetic order, or give one to a crystal that really has none."], "values": {"band_gap_eV": 1.44, "gap_type": "indirect", "least_direct_gap_eV": 1.53, "sizes_of_the_largest_moments_within_atomic_spheres_μB": {"Cu": 0.87, "Cl": 0.14}}, "structure": {"cell": {"a": 10.193}, "sites": [["Cs", "8c", 0.25, 0.25, 0.25], ["Na", "4a", 0, 0, 0], ["Cu", "4b", 0.5, 0.5, 0.5], ["Cl", "24e", 0.2689, 0, 0]], "relaxed_in": "r²SCAN+rVV10", "starting_structure": "a calculated one from the Alexandria database"}, "ground_state": {"method": "r²SCAN+rVV10", "program": "dft", "energy_above_hull_meV_per_atom": 12, "band_gap_eV": 0.54, "magnetic_order": "antiferromagnetic"}, "run_times": {"this_property": ["HSE06 single point with band energies (20 atoms, 18 k-points, bands at 5 k-points, spin-polarised): 45 s on 16 vCPUs (Intel Xeon)."]}}